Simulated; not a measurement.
{"formula": "Ti5AuZn4", "space_group": "Pmmm", "property": "plasma frequency and Fermi velocity", "method": {"name": "r²SCAN", "program": "The DFT code and BoltzTraP2 26.3.1", "known_error": "In our tests on 28 metals, its plasma frequencies missed the measured ones by 13% in the median and were mostly too high, most of all in the magnets Fe and FeSn, at 1.7 and 2.6 times the measured."}, "notes": ["BoltzTraP2 interpolated the bands from 832 irreducible k-points. The sums over the Fermi surface are at 300 K, without spin–orbit coupling. The plasma frequency is Drude's, unscreened. All electrons are taken to have one mean free path λ, which isn't calculated. Correlations that make electrons heavier are left out.", "These are the figures of the magnetic order that is given, and can change much with that order.", "The remaining notes are on the crystal's structure and ground state.", "r²SCAN can give a metal moments that are too large, or that the real one lacks, and can choose the wrong order."], "caution": "The crystal's structure or ground state is in some doubt; see the notes after the results.", "values": {"plasma_frequency_eV": 3.4, "rms_fermi_velocity_1e5_m_per_s": 3.74, "resistivity_times_mean_free_path_1e-16_ohm_m2": 17.3, "lowest_plasma_frequency_eV": 2.96, "highest_plasma_frequency_eV": 3.99, "resistivity_times_mean_free_path_along_best_axis_1e-16_ohm_m2": 12.5, "resistivity_times_mean_free_path_along_worst_axis_1e-16_ohm_m2": 22.1}, "structure": {"cell": {"a": 2.848, "b": 3.89, "c": 14.164}, "sites": [["Ti", "1a", 0, 0, 0], ["Ti", "2q", 0, 0, 0.199], ["Ti", "2q", 0, 0, 0.3957], ["Au", "1h", 0.5, 0.5, 0.5], ["Zn", "2t", 0.5, 0.5, 0.0982], ["Zn", "2t", 0.5, 0.5, 0.2964]], "relaxed_in": "r²SCAN", "starting_structure": "a calculated one from the Alexandria database"}, "ground_state": {"method": "r²SCAN", "program": "dft", "energy_above_hull_meV_per_atom": 30, "magnetic_order": "antiferromagnetic", "kind_of_order_is_decided_in_this_method": false}, "notes_on_the_results": {"notes": ["The plasma frequency is 3.99 eV along a, 3.16 along c and 2.96 along b, with a root mean square of 3.40. On their own k-mesh, these sums have 0.50 states per eV and atom at the Fermi level.", "The resistivity times λ is 12.5 × 10⁻¹⁶ Ω m² along a, 20.7 along c and 22.1 along b, with a harmonic mean of 17.3.", "The remaining notes are on the crystal's structure and ground state.", "The crystal's relaxation began in space group P4/mmm with 10 atoms in the primitive cell, and didn't keep that symmetry.", "The magnetic order is undecided, since the orders that were compared may have ended in different structures or states."]}, "run_times": {"this_property": ["r²SCAN single point with band energies (20 atoms, 288 k-points, bands at 54 k-points, spin-polarised): 5.4 min on 4 vCPUs (Intel Xeon).", "r²SCAN single point with band energies, 7 runs (20 atoms, 288 k-points, spin-polarised): from 1.8 min (bands at 132 k-points) to 4.2 min (bands at 416 k-points) on 16 vCPUs (Intel Xeon), summing to 16 min.", "BoltzTraP2, band interpolation and Boltzmann transport, 4 runs (20 atoms, 28 bands): from 7 s (54 irreducible k-points) to 14 s (832 irreducible k-points) on 4 vCPUs, summing to 37 s.", "Together these used 4.7 vCPU-hours."]}}